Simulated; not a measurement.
{"formula": "AgCu3Co4O12", "space_group": "Im-3", "property": "band gap", "method": {"name": "HSE06, without phonons or spin–orbit coupling", "program": "The DFT code, with its own PAW data", "known_error": "We have no test on such magnets, and in our tests on 44 magnetic insulators of 3d metals HSE06 missed the measured gap by 0.7 eV on average."}, "notes": ["If this gap lies between the filled and the empty d levels of Co, HSE06 may overstate it, since in pyrite it sets such levels over 1 eV farther apart than GW does (Zhang and Jiang, 2021, Front. Chem. 9, 747972).", "HSE06 can hold up moments and open a false gap in a compound that is really a metal, as many with one d electron or a mixed valence are.", "The remaining notes are on the crystal's structure and ground state.", "r²SCAN binds monovalent Cu in oxides too weakly against divalent Cu and the metal, by about 0.1 eV for each Cu atom in our test against measurement. So it makes Cu₂O unstable against CuO and Cu, though the real one is stable.", "r²SCAN+U can choose the wrong magnetic order, or give one to a crystal that really has none."], "caution": "Some of these results are doubtful; see the notes after them.", "structure": {"cell": {"a": 7.094}, "sites": [["Ag", "2a", 0, 0, 0], ["Cu", "6b", 0, 0.5, 0.5], ["Co", "8c", 0.25, 0.25, 0.25], ["O", "24g", 0, 0.1769, 0.3122]], "relaxed_in": "r²SCAN+U (U = 2.3 eV on Co)", "starting_structure": "a calculated one from the Alexandria database"}, "values": {"band_gap_eV": 0.19, "gap_type": null, "least_direct_gap_eV": null, "sizes_of_the_largest_moments_within_atomic_spheres_μB": {"Co": 1.0, "Ag": 0.36, "O": 0.21}}, "ground_state": {"method": "r²SCAN+U", "program": "dft", "energy_above_hull_meV_per_atom": 98, "band_gap_eV": 0.0, "magnetic_order": "ferromagnetic"}, "notes_on_the_results": {"notes": ["By itself the majority spin has a gap of 1.01 eV, and the minority spin one of 0.19.", "The band edges were sought over the whole zone, but the least direct gap wasn't.", "HSE06's state is the lowest that the DFT code found in a search among other orbitals, spin states and valences, in the ground state's cell and magnetic order.", "It lies 4.9 meV per atom below the state that HSE06 reaches without a search, which has no gap.", "Atoms of Co whose moments are alike in size in r²SCAN+U, at about 0.04 μB, have from 0.00 to 1.01 μB in it.", "Its electrons have less symmetry than the structure, which wasn't relaxed in that state.", "A distortion would probably widen the gap.", "The DFT code warns that a still lower state of the electrons may exist.", "The search can miss a lower state, and doesn't try orders of the charges or orbitals that need a larger cell.", "The gap is from a k-mesh of 108 points, and changes by under 1% on one of 256.", "The moments change markedly in HSE06: one on Co is 1.01 μB, against 0.04 μB in r²SCAN+U.", "HSE06's run for the gap ends with other moments than the ground state's: the moment on one Co goes from 0.04 to 1.00 μB.", "The remaining notes are on the crystal's structure and ground state.", "One compound that might be among its lowest competing phases, Cu₅Co₁₉O₃₂ (structure by analogy, space group R3m, with 56 atoms in its primitive cell), went uncalculated, so the energy above the hull may be too low.", "In its magnetic order, a distortion strains the crystal by up to 0.2% and shifts atoms by up to 0.01 Å, which is averaged out in the structure that is given.", "The crystal comes out as a metal with its U, which suits insulators: a U favours moments, and an order of charges or orbitals that would open a gap can be missed."]}, "run_times": {"this_property": ["HSE06 single point (20 atoms, 108 k-points, spin-polarised): 3.5 min on 16 vCPUs (Intel Xeon).", "HSE06 search for a lower state of the electrons (20 atoms, 108 k-points, spin-polarised): 2.4 h on 16 vCPUs (Intel Xeon).", "HSE06 single point with a search for the band edges (20 atoms, 108 k-points, spin-polarised): 93 s on 16 vCPUs (Intel Xeon).", "HSE06 single point with a search for the band edges, on a denser k-mesh (20 atoms, 256 k-points, spin-polarised): 6.3 min on 16 vCPUs (Intel Xeon).", "Together these used 41 vCPU-hours."]}}